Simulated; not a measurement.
{"defect": "In in place of Al", "place": "1.3 Å into the amorphous Al₂O₃ from interface 1, the upper As-terminated (001) face of In₀.₅Ga₀.₅As under Al₂O₃", "stack": "Al₂O₃ on As-terminated In₀.₅Ga₀.₅As(001)", "series": ["In on the Al site of amorphous Al₂O₃ in a stack of Al₂O₃ on As-terminated In₀.₅Ga₀.₅As(001), by its depth at interface 1, the upper As-terminated (001) face of In₀.₅Ga₀.₅As under Al₂O₃"], "model": "The clean cell has 247 atoms and is 11.8 × 11.7 Å in the plane. It repeats 20 Å of In₀.₅Ga₀.₅As and 12 Å of amorphous Al₂O₃, with no vacuum. The cell is a periodic stack of 20 Å of In₀.₅Ga₀.₅As(001), at its own r²SCAN lattice in the plane, and 12 Å of amorphous Al₂O₃, of about 3.2 g/cm³. The alloy is ordered, with In and Ga in alternate planes that are normal to the interface. The channel's two faces have 13 As–Al and 4 As–H bonds, and 4 As–As between their own atoms. The film has just enough oxygen to close every shell. The learned potentials NEP89 and PET-MAD melted the film and cooled it over about 110 ps, with restraints that kept the faces' chosen bonds, the layers and a small dipole, and kept it from crystallising. It was chosen from several such quenches for a clean gap and a weak field in the channel, in r²SCAN. r²SCAN made and undid 12 defects in it, to let it settle, and relaxed its atoms and its period. A real interface has many local structures, and this is only one model. Its faces' As was allowed to bond to the film's metal but not to O, which sets a large dipole. Seven As atoms there are threefold. In HSE06 the film's bands, and probably its defects' levels with them, lie 1.7 eV lower against the channel than on a cation-terminated (001) face, and the barrier for electrons is 1.1 eV in place of 2.8. Measured barriers are nearer the latter.", "method": "Plane-wave PAW DFT in our DFT code, with waves that fade out about a cutoff of 510 eV and end at 561, the one k-point (¼, ¼, ¼) and 0.01 eV of Gaussian smearing. The meta-GGA r²SCAN and the screened hybrid HSE06 each relaxed all the atoms, at a fixed lattice. The learned potential PET-MAD, which knows no charge, relaxed 42 starts near this site and proposed 11 forms. Rough neutral single points, and then the relaxed states' orbitals, suggested which charges could be stable with the Fermi level between about -1.6 and 1.4 eV on HSE06's scale below. No charge past ±4 was tried, nor past ±2 in a cell that differs from the clean one only by an O atom or an added H. r²SCAN relaxed the likeliest forms, and some that were built by rule, with the charge 0, −1 or −2. In each charge that it held, it also relaxed any new form among the lowest two that another learned potential found from those forms and 32 or more distortions. That search had two rounds, whose starts and forms are counted together, repeats included. The second had more and other distortions, and handed up to twice as many forms to r²SCAN. HSE06 relaxed the lowest of them and further starts, with the charge 0 or −1. Each charge's lowest state was then solved again, in every functional, with a free spin and a search for lower electronic states. A charge counts only if it stays at the defect. Its periodic images are removed by this study's own solution of Komsa and Pasquarello's model, with a Gaussian charge and a fitted dipole between layers of calculated permittivity, lined up at the far atoms. As a check, HSE06 relaxed each state again in a cell of twice the area, without that search. A layer's band edges are calculated apart, in the same functional on a k-mesh, and lined up by the potential at its inner atoms. They are the bulk material's, and lack a thin layer's confinement, though a monolayer's are those of the lone sheet. A crystal's have r²SCAN's shift from spin–orbit coupling, which nothing else has, and a glass's lie in the tails of its bands. No energy has vibrations or temperature.", "known_errors": "Against 10 measured levels of dangling bonds at Si and SiC under SiO₂, HSE06 was 0.58 eV off on average (28% of the gap). That failed our check, as it did no better between like cases than predicting no change. On Si its +1/0 levels were on average 0.31 eV too low (28%), and its 0/−1 levels 0.13 eV too high (12%). On SiC those of a C adatom over a second-layer C, which may not be the measured centre, were 2.01 eV too high (62%). Against 46 measured levels of main-group defects in bulk crystals, placed in the middle of such stacks' channels, HSE06 gave a value for 43, and was 0.13 eV off on average (7% of the gap). That missed our marks, but beat predicting no change between like cases. Against 24 measured levels of transition metals placed likewise, HSE06 was 0.18 eV off on average (13% of the gap). That passed our check. Against 9 measured levels in insulators, which are less surely assigned, HSE06 gave a value for 7, and was 0.54 eV off on average (8% of the insulator's calculated gap), mostly too low. That missed our marks, but beat predicting no change between like cases. Against 36 measured valence offsets at insulators, HSE06 was 0.73 eV off on average (36% of their size), mostly too low. That missed our marks, but beat predicting no change between like cases. HSE06's isotropic hyperfine couplings were a median of 22% from 9 measured ones. That missed our marks, but beat predicting no change between like cases. This stack's HSE06 barrier for holes from In₀.₅Ga₀.₅As into amorphous Al₂O₃, as a mean over its interfaces, is 1.17 eV (44%) over one laboratory's measurement. This stack's HSE06 barrier for electrons from the valence edge of In₀.₅Ga₀.₅As into amorphous Al₂O₃, as a mean over its interfaces, is 1.76 eV (52%) under the median of 2 laboratories' measurements. A 4×4 k-mesh moved r²SCAN's formation energies of seven defects by up to 0.03 eV (about 1%) in a stack on Si that is 12 Å wide, and a Si vacancy's by 0.18 eV (about 5%) in one of 11 Å. The search for forms had one round unless the method says two, and it can miss a lower one, above all in a glass. After one round, a harder search put some charge over 0.1 eV lower in r²SCAN in 18 of 70 random defects, by 0.55 eV on average (19% of those formation energies) and up to 1.3. After two, a third round did so in 8 of 50 others, by 0.47 eV on average (23% of those formation energies) and up to 1.0. A state with fewer than two unpaired electrons had our DFT code's light search for lower electronic states, and its standard one lowered none of 180 such states. In 139 defects, VASP's r²SCAN levels on the same structures differed by 0.02 eV on average (0.8% of the first layer's HSE06 gap).", "notes": ["None of the other charges that were tried gave HSE06 a deep level in that range. This cell can't show a shallow level.", "The defect may have further levels in its own layer's wider gap, since a charge whose orbital lies in the bands of In₀.₅Ga₀.₅As can't be kept on it here."], "conventions": "Edges, levels and orbitals count from each functional's own valence edge of In₀.₅Ga₀.₅As, where that layer comes nearest to the defect. A formation energy has the Fermi level there, and exchanges atoms with tetragonal In and fcc Al. A solid element has its r²SCAN structure, a dense k-mesh, and no spin unless it's Cr, Mn, Fe, Co or Ni. A hybrid's energy for a metal is a doubtful zero, as the program often warned there of an unstable state, and its search lowered Co and Ni by 0.1 to 0.3 eV an atom. Atoms keep their numbers in the clean stack. The near atoms' places count from the defect's centre, with z across the layers. Each is at its periodic image nearest that, so a bond may cross the cell's edge. An IAO charge is an atom's charge in our DFT code's intrinsic atomic orbitals.", "the_site_in_the_clean_stack_in_HSE06": {"atoms": [{"atom": "Al117", "bonds_angstrom": ["O 1.715", "O 1.831", "O 1.835", "O 1.880"], "bond_angles_degrees": [81.4, 96.5, 98.1, 104.3, 120.3, 155.3], "iao_charge": 1.3}]}, "band_edges_eV": {"HSE06": {"In₀.₅Ga₀.₅As": {"valence": 0.0, "conduction": 0.52}, "amorphous Al₂O₃": {"valence": -4.02, "conduction": 1.42}}, "HISS": {"In₀.₅Ga₀.₅As": {"valence": 0.0, "conduction": 0.84}, "amorphous Al₂O₃": {"valence": -4.63, "conduction": 1.88}}, "TASK": {"In₀.₅Ga₀.₅As": {"valence": 0.0, "conduction": 0.83}, "amorphous Al₂O₃": {"valence": -3.73, "conduction": 2.39}}, "r²SCAN": {"In₀.₅Ga₀.₅As": {"valence": 0.0, "conduction": 0.19}, "amorphous Al₂O₃": {"valence": -3.36, "conduction": 1.01}}, "G₀W₀ from HSE06, in the bulk crystal, on HSE06's scale, with no like correction to the defect's levels": {"known_error": "G₀W₀'s edges aren't shown to be better than the hybrids'. It has no vertex terms or vibrations, its gap of Si is 1.41 eV, or 26% over the 1.12 measured at room temperature, and a start from r²SCAN made seven crystals' gaps 6 to 15% narrower.", "In₀.₅Ga₀.₅As": {"valence": -0.53, "conduction": 0.14}}}, "lowest held charges as the Fermi level rises through the gap of In₀.₅Ga₀.₅As": {"HSE06": ["0"], "HISS": ["0"], "TASK": ["0"], "r²SCAN": ["0"]}, "charge_states": [{"charge": "0", "formation_energy_eV": {"HSE06": 2.95, "HISS": 3.07, "r²SCAN": 2.81}, "in_HSE06": {"net_spin_moment_mu_B": 0, "atoms": [{"atom": "In248", "bonds_angstrom": {"O201": 2.081, "O232": 2.151, "O145": 2.18, "O220": 2.295, "As100": 2.681}, "iao_charge": 1.07}], "new_bonds_angstrom": {"As100–In248": 2.68, "Al113–O201": 2.13, "O145–In248": 2.18, "O201–In248": 2.08, "O220–In248": 2.29, "O232–In248": 2.15}, "largest_move_of_a_host_atom_angstrom": {"within 5 Å": 0.65, "beyond": 0.14}, "included_correction_for_periodic_images_eV": -0.01, "near_atoms_angstrom": {"In248": [0.0, 0.0, 0.0], "O201": [-1.33, 1.57, 0.31], "O232": [-0.67, -0.68, 1.93], "O145": [1.85, -1.14, 0.02], "O220": [1.78, 1.28, 0.68], "As100": [-0.48, -1.03, -2.43], "Al225": [3.04, 0.05, 0.43], "Al119": [-1.1, -2.4, 1.95], "Al179": [-0.77, 3.12, 0.73], "O151": [0.24, -3.15, 0.99], "Al171": [1.77, -2.87, -0.19], "Al199": [-0.47, 0.29, 3.44], "Al236": [2.26, 2.86, 0.09], "Al113": [-3.39, 2.05, 0.08], "In93": [0.49, 1.01, -3.82], "As103": [1.39, -2.71, -2.6], "O148": [0.84, 3.87, 0.6]}}, "change of HSE06's formation energy in a cell of twice the area, eV": -0.04, "higher_forms_without_the_electronic_search": {"HSE06": [{"eV_higher": 0.08, "net_spin_moment_mu_B": 0, "new_bonds_angstrom": {"As97–As100": 2.54, "As100–In248": 2.71, "Al113–O201": 1.98, "O145–In248": 2.16, "O201–In248": 2.12, "O220–In248": 2.3, "O232–In248": 2.15}, "broken_bonds_angstrom": {"As100–As103": 3.73}}], "r²SCAN": [{"eV_higher": 0.06, "net_spin_moment_mu_B": 0, "new_bonds_angstrom": {"As97–As100": 2.55, "As100–In248": 2.72, "Al113–O201": 1.99, "O145–In248": 2.16, "O201–In248": 2.12, "O220–In248": 2.31, "O232–In248": 2.15}, "broken_bonds_angstrom": {"As100–As103": 3.74}}, {"eV_higher": 0.24, "net_spin_moment_mu_B": 0, "new_bonds_angstrom": {"As100–In248": 2.7, "O137–Al138": 2.27, "O145–In248": 2.16, "Al199–O201": 1.93, "O201–In248": 2.12, "O220–In248": 2.34, "O232–In248": 2.13}, "broken_bonds_angstrom": {"O134–Al199": 2.44, "Al184–O214": 2.87}}, {"eV_higher": 0.58, "net_spin_moment_mu_B": 0, "new_bonds_angstrom": {"As100–In248": 2.64, "As104–Al225": 2.69, "Al113–O201": 1.85, "O145–In248": 2.25, "Al179–O220": 1.84, "O201–In248": 2.13, "O206–Al234": 2.22, "O219–Al236": 2.29, "O220–In248": 2.12, "O232–In248": 2.14, "Al236–O247": 2.02}, "broken_bonds_angstrom": {"O220–Al225": 3.37}}]}}], "to_add_to_HSE06's_formation_energies_eV": {"with Al from amorphous Al₂O₃ that is in equilibrium with the element O": -7.49}, "charges_tried_and_not_held": {"HSE06": {"−1": "the charge or a change of bonds went elsewhere in the stack"}, "r²SCAN": {"−1": "the charge or a change of bonds went elsewhere in the stack", "−2": "the charge or a change of bonds went elsewhere in the stack"}}, "agreement_of_the_functionals": {"formation_energies_of_one_sign": "1 of 1"}, "run_times": ["r²SCAN relaxation in our DFT code, 12 runs (247 atoms): 162 to 1,590 s each on 16 vCPUs (AMD EPYC, Intel Xeon).", "search of the defect's forms with the learned potential PET-MAD, 2 runs (247 atoms): 239 to 270 s each on 16 vCPUs (AMD EPYC).", "r²SCAN single point with a search for lower states in our DFT code, 2 runs (247 atoms): 108 to 139 s each on 32 vCPUs (AMD EPYC).", "r²SCAN rough single points on the proposed forms in our DFT code, 4 runs (247 atoms): 54 to 266 s each on 16 vCPUs (AMD EPYC, Intel Xeon).", "relaxations with a learned potential, and not DFT, 2 runs (247 atoms): 6 to 7 s each on one shared H100.", "HSE06 relaxation in our DFT code, 4 runs (247 atoms): 280 to 2,638 s each on 32 vCPUs (AMD EPYC, AMD EPYC 9755, Intel Xeon).", "HSE06 single point with a search for lower states in our DFT code (247 atoms): 54 s on one H200.", "HSE06 single point with a search for lower states in our DFT code (247 atoms): 57 s on one H100.", "HISS single point with a search for lower states in our DFT code (247 atoms): 75 s on one H100.", "HISS single point with a search for lower states in our DFT code (247 atoms): 81 s on one H200.", "TASK single point with a search for lower states in our DFT code (247 atoms): 22 s on one H100.", "TASK single point with a search for lower states in our DFT code (247 atoms): 102 s on 32 vCPUs (AMD EPYC).", "HSE06 relaxation in our DFT code (494 atoms): 60 s on one H200.", "HSE06 relaxation in our DFT code (494 atoms): 79 s on one H100."]}